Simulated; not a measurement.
{"formula": "HfZr2Bi", "space_group": "I-4", "property": "electric field gradients and quadrupole couplings", "method": {"name": "r²SCAN", "program": "dft", "known_error": "In our tests on 74 crystals, 83 quadrupole couplings of various elements lay typically 10% from the measured ones, and within 25% four times in five, though small ones can be far off."}, "notes": ["The gradients are for atoms at rest. Vzz is the tensor's principal value of largest size. A coupling is the size of eQVzz/h, for the isotope's tabulated quadrupole moment Q (Stone, IAEA, INDC(NDS)-0833, 2021, and for Bi arXiv:2503.19488). A site's number counts its element's sites in the structure's order. The gradients are calculated with harder PAW data than usual, which can change the gradients at elements other than Bi by about a tenth.", "Spin–orbit coupling is left out, which can move the gradients at and beside Hf and Bi. In our tests it moved some heavy elements' by next to nothing, and Bi's in Bi₂Se₃ by over half."], "caution": "Some of these results are doubtful; see the notes after them.", "values": {"sites": {"Hf": {"Vzz_1e21_V_per_m2": -16.3, "asymmetry": 0.45, "isotope": "177Hf", "quadrupole_coupling_size_MHz": 1328, "highest_NQR_line_MHz": 279}, "Zr1": {"Vzz_1e21_V_per_m2": -7.76, "asymmetry": 0.59, "isotope": "91Zr", "quadrupole_coupling_size_MHz": 33.0, "highest_NQR_line_MHz": 9.36}, "Zr2": {"Vzz_1e21_V_per_m2": -4.8, "asymmetry": 0.57, "isotope": "91Zr", "quadrupole_coupling_size_MHz": 20.4, "highest_NQR_line_MHz": 5.8}, "Bi": {"Vzz_1e21_V_per_m2": 15.2, "asymmetry": 0.15, "Vzz_axis": "at 77° to its shortest bond (to Hf)", "isotope": "209Bi", "quadrupole_coupling_size_MHz": 155, "highest_NQR_line_MHz": 25.8}}}, "structure": {"cell": {"a": 11.449, "c": 5.813}, "sites": [["Hf", "8g", 0.1845, 0.2141, 0.2309], ["Zr", "8g", 0.0256, 0.6459, 0.9738], ["Zr", "8g", 0.0799, 0.1058, 0.7983], ["Bi", "8g", 0.0346, 0.7111, 0.4719]], "relaxed_in": "r²SCAN", "starting_structure": "a calculated one from the Alexandria database"}, "ground_state": {"method": "r²SCAN", "program": "dft", "energy_above_hull_meV_per_atom": 41, "magnetic_order": "none"}, "notes_on_the_results": {"notes": ["Among the atoms of Bi, Vzz lies along 4 different directions.", "By Löwdin's projections, Bi's p orbital along the axis of Vzz holds 1.22 electrons, and the two across it 1.25 each on average. These counts move charge from anions to cations, so they compare only between sites with like neighbours, and to about 0.03 electron. In our tests an imbalance of under 0.2 electron followed the gradient poorly.", "At Hf, Zr1 and Zr2, a coarser mesh of k-points may change the gradient by up to a quarter, or by 0.04 × 10²¹ V/m² where it is small."]}, "run_times": {"this_property": ["r²SCAN single point with electric field gradients, 2 runs (16 atoms, 800 eV cutoff): 95 s (320 k-points) and 2.8 min (648 k-points) on 16 vCPUs (Intel Xeon).", "r²SCAN single point (16 atoms, 320 k-points): 76 s on 16 vCPUs (Intel Xeon).", "Together these used 90 vCPU-minutes."]}}